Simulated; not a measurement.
{"formula": "Sr9Cu2Zn4O14", "space_group": "C2/m", "property": "electric field gradients and quadrupole couplings", "method": {"name": "r²SCAN", "program": "dft", "known_error": "In our tests on 74 crystals, 83 quadrupole couplings of various elements lay typically 10% from the measured ones, and within 25% four times in five, though small ones can be far off."}, "notes": ["The gradients are for atoms at rest. Vzz is the tensor's principal value of largest size. A coupling is the size of eQVzz/h, for the isotope's tabulated quadrupole moment Q (Stone, IAEA, INDC(NDS)-0833, 2021). A site's number counts its element's sites in the structure's order.", "The remaining notes are on the crystal's structure and ground state.", "r²SCAN binds monovalent Cu in oxides too weakly against divalent Cu and the metal, by about 0.1 eV for each Cu atom in our test against measurement. So it makes Cu₂O unstable against CuO and Cu, though the real one is stable.", "r²SCAN puts Cu's and Ag's filled d levels too high, so such a compound's gap is typically 0.8 to 1.5 eV too narrow, and can close."], "caution": "Some of these results are doubtful; see the notes after them.", "values": {"sites": {"Sr1": {"Vzz_1e21_V_per_m2": -9.02, "asymmetry": 0.02, "isotope": "87Sr", "quadrupole_coupling_size_MHz": 66.5, "highest_NQR_line_MHz": 11.1}, "Sr2": {"Vzz_1e21_V_per_m2": -5.33, "asymmetry": 0.7, "isotope": "87Sr", "quadrupole_coupling_size_MHz": 39.3, "highest_NQR_line_MHz": 6.28}, "Sr3": {"Vzz_1e21_V_per_m2": 0.99, "asymmetry": 0.76, "isotope": "87Sr", "quadrupole_coupling_size_MHz": 7.3, "highest_NQR_line_MHz": 1.16}, "Sr4": {"Vzz_1e21_V_per_m2": -5.12, "asymmetry": 0.43, "isotope": "87Sr", "quadrupole_coupling_size_MHz": 37.8, "highest_NQR_line_MHz": 6.2}, "Sr5": {"Vzz_1e21_V_per_m2": -4.3, "asymmetry": 0.01, "isotope": "87Sr", "quadrupole_coupling_size_MHz": 31.7, "highest_NQR_line_MHz": 5.29}, "Cu": {"Vzz_1e21_V_per_m2": -10.6, "asymmetry": 0.07, "Vzz_axis": "towards a neighbouring O", "isotope": "63Cu", "quadrupole_coupling_size_MHz": 56.6, "highest_NQR_line_MHz": 28.3}, "Zn1": {"Vzz_1e21_V_per_m2": -5.03, "asymmetry": 0.62, "isotope": "67Zn", "quadrupole_coupling_size_MHz": 14.8, "highest_NQR_line_MHz": 4.18}, "Zn2": {"Vzz_1e21_V_per_m2": 3.77, "asymmetry": 0.92, "isotope": "67Zn", "quadrupole_coupling_size_MHz": 11.1, "highest_NQR_line_MHz": 2.98}, "O1": {"Vzz_1e21_V_per_m2": 8.7, "asymmetry": 0.14, "isotope": "17O", "quadrupole_coupling_size_MHz": 5.39, "highest_NQR_line_MHz": 1.61}, "O2": {"Vzz_1e21_V_per_m2": 8.52, "asymmetry": 0.33, "isotope": "17O", "quadrupole_coupling_size_MHz": 5.27, "highest_NQR_line_MHz": 1.55}, "O3": {"Vzz_1e21_V_per_m2": 2.62, "asymmetry": 0.47, "isotope": "17O", "quadrupole_coupling_size_MHz": 1.62, "highest_NQR_line_MHz": 0.467}, "O4": {"Vzz_1e21_V_per_m2": 3.74, "asymmetry": 0.17, "isotope": "17O", "quadrupole_coupling_size_MHz": 2.32, "highest_NQR_line_MHz": 0.691}, "O5": {"Vzz_1e21_V_per_m2": 5.42, "asymmetry": 0.1, "isotope": "17O", "quadrupole_coupling_size_MHz": 3.36, "highest_NQR_line_MHz": 1.0}, "O6": {"Vzz_1e21_V_per_m2": 6.63, "asymmetry": 0.25, "isotope": "17O", "quadrupole_coupling_size_MHz": 4.11, "highest_NQR_line_MHz": 1.22}, "O7": {"Vzz_1e21_V_per_m2": 5.65, "asymmetry": 0.14, "isotope": "17O", "quadrupole_coupling_size_MHz": 3.5, "highest_NQR_line_MHz": 1.04}}}, "structure": {"cell": {"a": 22.109, "b": 3.614, "c": 11.298, "beta": 98.62}, "sites": [["Sr", "2a", 0, 0, 0], ["Sr", "4i", 0.0096, 0, 0.3087], ["Sr", "4i", 0.1866, 0, 0.3977], ["Sr", "4i", 0.1862, 0, 0.7251], ["Sr", "4i", 0.1934, 0, 0.0703], ["Cu", "4i", 0.3933, 0, 0.1238], ["Zn", "4i", 0.3899, 0, 0.7972], ["Zn", "4i", 0.3975, 0, 0.4616], ["O", "4i", 0.0811, 0, 0.5906], ["O", "4i", 0.0936, 0, 0.1437], ["O", "4i", 0.2974, 0, 0.7689], ["O", "4i", 0.3033, 0, 0.4297], ["O", "4i", 0.3095, 0, 0.0986], ["O", "4i", 0.4114, 0, 0.6355], ["O", "4i", 0.4748, 0, 0.1497]], "relaxed_in": "r²SCAN", "starting_structure": "a measured one from the Crystallography Open Database"}, "ground_state": {"method": "r²SCAN", "program": "dft", "energy_above_hull_meV_per_atom": 2, "magnetic_order": "none"}, "notes_on_the_results": {"notes": ["By Löwdin's projections, Cu's d orbitals hold 9.58 electrons, and dxy + dx²−y² − (dxz + dyz)/2 − dz² is +0.33, with z along the axis of Vzz. These counts move charge from anions to cations, so they compare only between sites with like neighbours, and to about 0.03 electron. A positive imbalance makes Vzz more positive, but uneven p orbitals, which aren't counted, often outweigh it.", "Where the asymmetry is near 1, Vzz's sign and axis say little."]}, "run_times": {"this_property": ["r²SCAN single point with electric field gradients (29 atoms, 120 k-points): 16 s on 16 vCPUs (AMD EPYC).", "r²SCAN single point (29 atoms, 120 k-points): 26 s on 16 vCPUs (AMD EPYC).", "Together these used 11 vCPU-minutes."]}}